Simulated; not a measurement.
{"formula": "Rb3PdO2", "space_group": "Pnnm", "property": "relaxed structure and formation energy", "method": {"name": "r²SCAN+rVV10", "program": "dft"}, "notes": ["The hull is built from a list of measured and predicted phases of these elements, in the same method. Most of those were relaxed by a learned potential and then loosely by DFT, which in a few left the potential's cell as it was.", "In our tests the cohesive energies of 22 transition metals missed by 0.4 eV per atom on average, and a compound carries its elements' errors in proportion.", "A label such as Rb1 counts that element's sites, in the structure's order.", "The formation energy is relative to bcc Rb, fcc Pd (ferromagnetic in r²SCAN+rVV10, unlike the real metal; the moments lower that metal by about 10 meV per Pd atom) and O₂ molecules.", "Our list of phases has no other structure of this formula, so none was compared.", "Its gap is called direct or indirect in the zone of the magnetic cell, which is twice as large as the crystal's primitive cell and folds its bands.", "Without a U, the gap in r²SCAN+rVV10 of a compound with moments on an open d shell can be several times too narrow.", "r²SCAN+rVV10 can choose the wrong magnetic order, or give one to a crystal that really has none."], "structure": {"cell": {"a": 6.022, "b": 10.85, "c": 4.49}, "sites": [["Rb", "2a", 0, 0, 0], ["Rb", "4g", 0.391, 0.2362, 0], ["Pd", "2c", 0, 0.5, 0], ["O", "4g", 0.2509, 0.6126, 0]], "relaxed_in": "r²SCAN+rVV10", "before_relaxation": {"source": "a calculated one from the Alexandria database", "space_group": "Pnnm", "cell": {"a": 6.147, "b": 11.497, "c": 4.547}, "sites": [["Rb", "2a", 0, 0, 0], ["Rb", "4g", 0.4197, 0.227, 0], ["Pd", "2c", 0, 0.5, 0], ["O", "4g", 0.2403, 0.6139, 0]]}}, "values": {"formation_energy_eV_per_atom": -0.996, "energy_above_hull_meV_per_atom": 55, "cohesive_energy_eV_per_atom": 3.1, "band_gap_eV": 0.29, "gap_is_direct": false, "least_direct_gap_eV": 0.37, "density_g_per_cm3": 4.47, "volume_Å3_per_atom": 24.45, "magnetic_order": "antiferromagnetic", "kind_of_order_is_decided_in_this_method": true, "net_moment_μB_per_formula_unit": 0.0, "dimensions_of_bonding": 3, "is_polar": false, "nearest_neighbours_Å": {"Pd–O": 1.94, "Rb–O": 2.71}, "neighbours": {"Rb1": "4 O at 2.96 Å [RbO₄ square, angles 82 to 98°]", "Rb2": "3 O (1 at 2.71 and 2 at 2.75 Å) [RbO₃, with angles of 109 and 123°]", "Pd": "2 O at 1.94 Å (180° apart)", "O": "1 Pd at 1.94 Å and 5 Rb (1 at 2.71, 2 at 2.75 and 2 at 2.96 Å) [OPdRb₅ octahedron, angles 75 to 109°]"}, "shortest_distances_of_other_pairs_Å": {"Rb–Pd": 3.47, "Rb–Rb": 3.48}, "lowest_mixture_of_other_formulas": [{"formula": "Rb2O", "space_group": "Fm-3m", "share_of_atoms": 0.5, "formation_energy_eV_per_atom": -1.123, "structure_is_from": "the Materials Project"}, {"formula": "Rb2PdO2", "space_group": "Immm", "share_of_atoms": 0.417, "formation_energy_eV_per_atom": -1.175, "structure_is_by_analogy": true}, {"formula": "Pd", "share_of_atoms": 0.083}], "energy_above_that_mixture_meV_per_atom": 55}, "notes_on_the_results": {"notes": ["DFT reaches this structure both by itself and after a learned potential has taken the relaxation's first steps. No distortion of lower symmetry was looked for, except any that an order of spins or orbitals brings, so the crystal may be unstable against one.", "The relaxed crystal is itself among the listed phases, one from Alexandria."], "on_the_method": {"known_error": "On compounds with a large volume per atom in our tests, it missed measured formation enthalpies by 0.06 eV per atom and volumes by 1.7% on average. Its competing phases and elements may have used any of our builds. Put on one zero, their energies agreed within 0.13 meV per atom in nine of ten, but about one magnetic run in fifty ended in another state."}}, "run_times": {"relaxation_and_ground_state": ["The learned potential PET-MAD, first guess at the structure, which DFT may not use (12 atoms): 17 s on 4 vCPUs (AMD EPYC).", "r²SCAN+rVV10 single point, 7 runs (12 atoms): from 11 s (36 k-points, spin-polarised) to 20 s (48 k-points, spin-polarised, light settings) on 4 vCPUs (Intel Xeon), summing to 1.7 min.", "r²SCAN+rVV10 single point, 9 runs (spin-polarised): from 9 s (24 atoms, 24 k-points, light settings) to 40 s (24 atoms, 60 k-points) on 16 vCPUs (Intel Xeon), summing to 2.3 min.", "r²SCAN+rVV10 relaxation, 2 runs (12 atoms, spin-polarised): 9 s (36 k-points, 5 steps) and 13 s (60 k-points, 6 steps) on 16 vCPUs (Intel Xeon).", "r²SCAN+rVV10 single point with band energies, 2 runs (24 atoms, 60 k-points, spin-polarised): 52 s (bands at 35 k-points) and 80 s (bands at 132 k-points) on 16 vCPUs (Intel Xeon).", "Together these used 85 vCPU-minutes."]}}